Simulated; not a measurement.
{"formula": "LiNbFeSi", "space_group": "F-43m", "property": "effective masses", "method": {"name": "r²SCAN without spin–orbit coupling or phonons, as the bare bands' conductivity masses, averaged over each edge's carriers at 300 K", "program": "The DFT code and BoltzTraP2 26.3.1", "known_error": "We have no test on the edges of a gap that may lie between d levels, whose masses depend strongly on the functional."}, "notes": ["The distance to the next band is the least at one k-point, among the states within 0.1 eV of the edge.", "Spin–orbit coupling splits a degenerate valence top, and in our tests on nine cubic crystals made the holes' density-of-states mass 1.8 times lighter.", "The remaining notes are on the crystal's structure and ground state.", "r²SCAN puts the magnetic metals Cr, Fe and Co too low in energy beside many of their compounds, so one that has been made can seem unstable, most of all where that element is among its competing phases.", "In an intermetallic compound, boride, carbide or silicide of a transition metal, the gap in r²SCAN can be too wide as well as too narrow."], "structure": {"cell": {"a": 5.789}, "sites": [["Li", "4a", 0, 0, 0], ["Nb", "4c", 0.25, 0.25, 0.25], ["Fe", "4b", 0.5, 0.5, 0.5], ["Si", "4d", 0.75, 0.75, 0.75]], "relaxed_in": "r²SCAN", "starting_structure": "a calculated one from the Open Quantum Materials Database"}, "values": {"electron_mass_mₑ": 0.36, "electron_density_of_states_mass_mₑ": 0.74, "effective_density_of_conduction_states_at_300_K_per_cm3": 1.6e+19, "conduction_bottom_at": "X", "distance_to_the_next_conduction_band_eV": 0.8, "hole_mass_mₑ": 0.87, "hole_density_of_states_mass_mₑ": 3.6, "effective_density_of_valence_states_at_300_K_per_cm3": 1.7e+20, "valence_top_at": "L", "distance_to_the_next_valence_band_eV": 0.0}, "ground_state": {"method": "r²SCAN", "program": "dft", "energy_above_hull_meV_per_atom": 97, "magnetic_order": "none"}, "notes_on_the_results": {"notes": ["Two bands meet at the valence top, to within 5 meV."]}, "run_times": {"this_property": ["r²SCAN single point with band energies, 6 runs (4 atoms, 432 k-points): from 9 s (bands at 45 k-points) to 18 s (bands at 320 k-points) on 4 vCPUs (Intel Xeon), summing to 76 s.", "BoltzTraP2, band interpolation and Boltzmann transport (4 atoms, 3 bands, 461 irreducible k-points): 36 s on 4 vCPUs (AMD EPYC).", "Together these used 7.5 vCPU-minutes."]}}